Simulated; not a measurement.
{"formula": "Hf2ZrGeO8", "space_group": "I-42m", "property": "spin–orbit splittings at the band edges", "method": {"name": "r²SCAN with spin–orbit coupling", "program": "dft", "known_error": "In our tests on 11 semiconductors with no atom heavier than tellurium, r²SCAN's split-off energies were typically 5% under the measured ones (in Carrier and Wei, arXiv:cond-mat/0403409), while its gaps are usually too narrow, and its spin splittings have had only one test against measurement (Sakano et al., arXiv:1205.3005)."}, "notes": ["The bands, and so the gap, were made self-consistent with spin–orbit coupling, with no atom moved.", "Coordinates of k are in the reciprocal axes of the conventional cell.", "The remaining notes are on the crystal's structure and ground state.", "The gap in r²SCAN is typically 20 to 30% too narrow, by our tests."], "structure": {"cell": {"a": 4.993, "c": 10.47}, "sites": [["Hf", "4d", 0, 0.5, 0.25], ["Zr", "2a", 0, 0, 0], ["Ge", "2b", 0, 0, 0.5], ["O", "8i", 0.1974, 0.1974, 0.1604], ["O", "8i", 0.2137, 0.2137, 0.4108]], "relaxed_in": "r²SCAN", "starting_structure": "a calculated one, made by putting other elements into a structure from the Materials Project or the Crystallography Open Database and relaxing it with the learned potential PET-OMat"}, "values": {"r²SCAN_gap_without_the_coupling_eV": 4.82, "r²SCAN_gap_with_the_coupling_eV": 4.81, "valence_top_at": "zone-boundary point k = (0, 0, 1)", "conduction_bottom_at": "near k = (0.5, 0, 0)", "valence_spin_splitting_meV": 0, "conduction_spin_splitting_meV": 33}, "ground_state": {"method": "r²SCAN", "program": "dft", "energy_above_hull_meV_per_atom": 11, "magnetic_order": "none"}, "notes_on_the_results": {"notes": ["Without the coupling, neither edge is a threefold level that lies clear of the other bands, so no split-off energy is given.", "Spins at the valence edge: the band's two branches lie within 1 meV of each other. At the zone-boundary point k = (0, 0, 1) the level is fourfold, or nearly, so no one linear coefficient describes it.", "Spins at the conduction edge: the band's two branches lie 33 meV apart. The edge is a valley away from the k-points at which time reversal makes them meet, so it has no linear coefficient. Of such points the band comes nearest to the edge at the zone-boundary point k = (0.5, 0, 0.5), 57 meV higher, near which its branches part by 2αk, with α of 0.10 eV Å roughly along [2 0 1] and next to nothing across it."]}, "run_times": {"this_property": ["r²SCAN+SOC single point with band energies (12 atoms, 75 k-points, with a search for the band edges over many further k-points): 21 s on 16 vCPUs (AMD EPYC)."]}}